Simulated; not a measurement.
{"formula": "PdPtF6", "space_group": "P2_1/c", "property": "refractive index and optical absorption", "method": {"name": "r²SCAN by independent particles, moved to HSE06's gap, without excitons, local fields, phonons or spin–orbit coupling", "program": "dft", "known_error": "We have no test on magnets, and in our tests on 54 other crystals with direct gaps over 1.2 eV, it missed the refractive index measured below the gap by 3% on average."}, "notes": ["Spin–orbit coupling, which is left out, may change the gap and this spectrum.", "The onsets share the error of HSE06's gap. In our one test on a magnet of a 4d or 5d metal HSE06's gap was about 2 eV wider than the measured one, and in 44 magnetic insulators of 3d metals it missed by 0.7 eV on average.", "The remaining notes are on the crystal's structure and ground state.", "r²SCAN can choose the wrong magnetic order, or give one to a crystal that really has none."], "caution": "Some of these results are doubtful; see the notes after them.", "values": {"refractive_index_at_long_wavelengths": 1.88, "electronic_permittivity": 3.53, "refractive_index_at_589_nm": 1.95, "refractive_index_at_589_nm_by_polarisation": {"at 11° from a": 1.93, "at 44° from c": 1.95, "along b": 1.97}, "birefringence_at_long_wavelengths": 0.035, "birefringence_at_589_nm": 0.043, "abbe_number": 15, "onset_of_direct_absorption_at_1_per_μm_eV": 3.56, "onset_above_band_gap_eV": 0.49, "onset_of_direct_absorption_at_10_per_μm_eV": 3.97, "direct_absorption_at_589_nm_per_μm": 0, "efficiency_of_an_ideal_solar_cell_0.5_μm_thick_by_direct_absorption_percent": 1.0}, "structure": {"cell": {"a": 5.101, "b": 5.581, "c": 9.1, "beta": 123.21}, "sites": [["Pd", "2a", 0, 0, 0], ["Pt", "2d", 0.5, 0, 0.5], ["F", "4e", 0.1112, 0.165, 0.4284], ["F", "4e", 0.2836, 0.6931, 0.4306], ["F", "4e", 0.4106, 0.0458, 0.2642]], "relaxed_in": "r²SCAN", "starting_structure": "a calculated one from the Alexandria database"}, "ground_state": {"method": "r²SCAN", "program": "dft", "energy_above_hull_meV_per_atom": 11, "magnetic_order": "ferromagnetic"}, "notes_on_the_results": {"notes": ["Every transition is moved up by 1.70 eV, which makes the least direct gap 3.40 eV, as in HSE06. The band gap in HSE06 is 3.07 eV, and without a phonon or the flip of a spin nothing is absorbed between the two.", "The transition across r²SCAN's least direct gap, at Γ, is forbidden or nearly so: its Kane energy 2|p|²/m is under 0.01 eV. No transition at that point up to 3.0 eV higher has a mean Kane energy of 1 eV.", "The polarisations' onsets lie close together: their spread, from where one reaches 1 per μm to where all do, is 0.06 eV.", "Up to 10 eV, the mean ε₂, smoothed by 0.1 eV, has peaks of 7.2 at 4.7 eV, 2.3 at 5.8 eV, 1.7 at 6.6 eV and 4.8 at 8.2 eV.", "Sunlight (AM1.5G) offers 1.5 mA/cm² above the band gap of 3.07 eV, of which a film 500 nm thick on a mirror, with no reflection at its front, absorbs 0.4 by direct transitions. With only the radiative loss of a perfect absorber with that gap, a film's efficiency would be 1.0%. That is as uncertain as the absorption near the edge.", "The shift exceeds the gap that it corrects, so the strength of the absorption near the edge is uncertain. Where that absorption is strong, the index is uncertain too, even at long wavelengths. In a magnet one shift for all transitions is crude, and those within an ion's own shell, which colour many such crystals, are missing. If p, d or f levels of Pt form a band edge, spin–orbit coupling mixes them, which can brighten a weak or forbidden transition, though not one that parity forbids.", "The remaining notes are on the crystal's structure and ground state.", "The crystal lies 11 meV per atom above another structure of this formula, a measured one (COD 1538920) in space group R-3.", "Without a U, the gap in r²SCAN of a compound with moments on an open d shell can be several times too narrow."]}, "run_times": {"this_property": ["HSE06 single point with band energies (16 atoms, 36 k-points, bands at 8 k-points, spin-polarised): 46 s on 16 vCPUs (AMD EPYC).", "r²SCAN single point with independent-particle optics, 2 runs (16 atoms, 180 k-points, spin-polarised): 39 s (1 k-point for the optics, 43 empty bands) and 8.3 min (68 empty bands, k·p interpolation between the k-points) on 16 vCPUs (AMD EPYC).", "Together these used 2.6 vCPU-hours."]}}